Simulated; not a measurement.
{"formula": "Y2Ru3Al", "space_group": "P6_3/mmc", "property": "orbital make-up of the electronic states", "method": {"name": "r²SCAN, with Löwdin's projections of the states", "program": "our DFT code", "known_error": "In our tests on 61 crystals, our DFT code and VASP agreed within 0.05 eV on a centre and 1 point on a share nine times in ten, but another choice of orbitals often changes a share by 10 to 60% of itself, and typically moves a centre by 0.1 eV, or by 0.3 for an early metal's d and 0.7 for a metal's p."}, "notes": ["Our DFT code projects the states on free atoms' orbitals, made orthogonal by Löwdin's method, and our own script averages over energy, so counts and shares are approximate.", "A shell's centre is the mean energy of the middle 80% of its filled states, over all its element's atoms, and its marks are the means around their 10% and 90% points. Its count includes its share of the bonds, so a formally empty shell has one too.", "Energies are from the Fermi level, and states are counted down to −12 eV, or −17 for Y 4d and Al 3p. A shell may have gaps between its marks, so its centre is a mean and needn't be a level. Weight in a distant band can pull a mark far out, and the centre too.", "Densities of states are of both spins, and are converged to about 5%, except beside narrow peaks and in dips. Those at the Fermi level are averaged over about 0.1 eV, so beside a steep edge they take in its tail.", "The rest of the states lies in shells that aren't named, such as most elements' outer s, or in no orbital, as between the atoms. Most metals' empty p shells aren't projected on, so their neighbours' counts and shares take in part of that weight.", "The d shell of Y is wide enough to take in part of the neighbours' states, so its weight in the filled states and at the Fermi level can be too high.", "The remaining notes are on the crystal's structure and ground state.", "r²SCAN can give a metal moments that are too large, or that the real one lacks, and can choose the wrong order."], "caution": "The crystal's structure or ground state is in some doubt; see the notes after the results.", "values": {"filled_shells": {"Y 4d": {"electrons_per_atom": 2.1, "centre_eV": -2.12, "lower_mark_eV": -4.4, "upper_mark_eV": -0.4}, "Ru 4d": {"electrons_per_atom": 7.3, "centre_eV": -2.32, "lower_mark_eV": -4.0, "upper_mark_eV": -0.7}, "Al 3p": {"electrons_per_atom": 2.1, "centre_eV": -2.96, "lower_mark_eV": -4.6, "upper_mark_eV": -0.7}}, "states_at_the_fermi_level_per_eV_per_atom": 0.61, "mean_states_per_eV_per_atom_in_ranges_from_the_fermi_level": {"−1.5 to 0 eV": 0.95, "−0.3 to 0 eV": 0.73, "0 to 0.3 eV": 0.58, "0 to 1.5 eV": 0.75}, "shares_at_the_fermi_level_percent": {"Ru 4d": 53, "Y 4d": 27, "Al 3p": 8, "the rest": 12}, "states_at_the_fermi_level_per_eV_per_atom_of_its_element": {"Y 4d": 0.49, "Ru 4d": 0.64, "Al 3p": 0.3}}, "structure": {"cell": {"a": 5.427, "c": 8.484}, "sites": [["Y", "4f", "1/3", "2/3", 0.0663], ["Ru", "6h", 0.8294, 0.6588, 0.25], ["Al", "2a", 0, 0, 0]], "relaxed_in": "r²SCAN", "starting_structure": "a calculated one from the Open Quantum Materials Database"}, "ground_state": {"method": "r²SCAN", "program": "our DFT code", "energy_above_hull_meV_per_atom": 0, "magnetic_order": "ferromagnetic"}, "notes_on_the_results": {"notes": ["Within 1.5 eV of the Fermi level the density of states, per eV and atom and averaged over about 0.1 eV, is highest (1.13) at the lower end of that range. Within 1.5 eV of the Fermi level it is lowest (0.50) at the upper end of that range.", "The remaining notes are on the crystal's structure and ground state.", "The ground state leaves out spin–orbit coupling, which is strong on Ru, and can change or remove the moments, and with them the order and any gap."]}, "run_times": {"this_property": ["Our DFT code, r²SCAN single point with density of states (12 atoms, 320 k-points, 1,568-point k-mesh for the density of states, spin-polarised): 56 s on 16 vCPUs (Intel Xeon)."]}}